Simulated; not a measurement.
{"formula": "Nb2WMn", "space_group": "Fm-3m", "property": "plasma frequency and Fermi velocity", "method": {"name": "r²SCAN", "program": "Our DFT code and BoltzTraP2 26.3.1", "known_error": "In our tests on 28 metals, its plasma frequencies missed the measured ones by 13% in the median and were mostly too high, most of all in the magnets Fe and FeSn, at 1.7 and 2.6 times the measured."}, "notes": ["BoltzTraP2 interpolated the bands from 390 irreducible k-points. The sums over the Fermi surface are at 300 K, without spin–orbit coupling, averaged over magnetic domains. The plasma frequency is Drude's, unscreened. All electrons are taken to have one mean free path λ, which isn't calculated. Correlations that make electrons heavier are left out.", "These are the figures of the magnetic order that is given, and can change much with that order.", "The remaining notes are on the crystal's structure and ground state.", "r²SCAN can give a metal moments that are too large, or that the real one lacks, and can choose the wrong order."], "values": {"plasma_frequency_eV": 5.05, "rms_fermi_velocity_1e5_m_per_s": 5.16, "resistivity_times_mean_free_path_1e-16_ohm_m2": 10.6}, "structure": {"cell": {"a": 6.365}, "sites": [["Nb", "8c", 0.25, 0.25, 0.25], ["W", "4a", 0, 0, 0], ["Mn", "4b", 0.5, 0.5, 0.5]], "relaxed_in": "r²SCAN", "starting_structure": "a calculated one from the Alexandria database"}, "ground_state": {"method": "r²SCAN", "program": "our DFT code", "energy_above_hull_meV_per_atom": 97, "magnetic_order": "antiferromagnetic"}, "repeats": [{"of": "a sum over the Fermi surface", "report": ["Fermi surface at 300 K, on the structure that our DFT code relaxed, by BoltzTraP2 on VASP's bands in r²SCAN without spin–orbit coupling, averaged over magnetic domains.", "The plasma frequency is 5.05 eV in all directions. The root-mean-square velocity is 5.19 × 10⁵ m/s. On its own k-mesh and at 300 K, this sum has 0.58 states per eV and atom at the Fermi level.", "With one mean free path for all electrons, the resistivity times that path is 10.7 × 10⁻¹⁶ Ω m² in all directions.", "Each run chooses its own uniform k-mesh, which here has 4,356 points, so part of any difference from another run may be the mesh's."], "run_times": {"this_calculation": ["BoltzTraP2, band interpolation and Boltzmann transport, 3 runs (8 atoms): from 9 s (18 bands, 168 irreducible k-points) to 12 s (18 bands, 390 irreducible k-points) on 4 vCPUs (AMD EPYC), summing to 32 s."]}}], "notes_on_the_results": {"notes": ["On their own k-mesh, these sums have 0.59 states per eV and atom at the Fermi level."]}, "run_times": {"this_property": ["Our DFT code, r²SCAN single point with band energies, 5 runs (8 atoms, 1,728 k-points, spin-polarised): from 18 s (bands at 72 k-points) to 42 s (bands at 320 k-points) on 16 vCPUs (Intel Xeon), summing to 2.5 min.", "BoltzTraP2, band interpolation and Boltzmann transport, 3 runs (8 atoms): from 7 s (16 bands, 72 irreducible k-points) to 12 s (18 bands, 390 irreducible k-points) on 4 vCPUs (AMD EPYC), summing to 26 s.", "Together these used 42 vCPU-minutes."]}}